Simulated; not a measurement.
{"formula": "CsZnPO4", "space_group": "Pna2_1", "property": "spin–orbit splittings at the band edges", "method": {"name": "r²SCAN with spin–orbit coupling", "program": "dft", "known_error": "In our tests on 11 semiconductors with no atom heavier than tellurium, r²SCAN's split-off energies were typically 5% under the measured ones (in Carrier and Wei, arXiv:cond-mat/0403409), while its gaps are usually too narrow, and its spin splittings have had only one test against measurement (Sakano et al., arXiv:1205.3005)."}, "notes": ["The bands, and so the gap, were made self-consistent with spin–orbit coupling, with no atom moved.", "The remaining notes are on the crystal's structure and ground state.", "The gap in r²SCAN is typically 20 to 30% too narrow, by our tests."], "values": {"r²SCAN_gap_without_the_coupling_eV": 4.77, "r²SCAN_gap_with_the_coupling_eV": 4.77, "valence_top_at": "Γ", "conduction_bottom_at": "Γ", "valence_spin_splitting_meV": 0, "valence_spin_splitting_coefficient_α_eV_Å": "under 0.05", "conduction_spin_splitting_meV": 0, "conduction_spin_splitting_coefficient_α_eV_Å": "under 0.05"}, "structure": {"cell": {"a": 9.387, "b": 9.269, "c": 5.406}, "sites": [["Cs", "4a", 0.0033, 0.2061, 0], ["Zn", "4a", 0.174, 0.5852, 0.0056], ["P", "4a", 0.1923, 0.4134, 0.5068], ["O", "4a", 0.0306, 0.3928, 0.5098], ["O", "4a", 0.2361, 0.7757, 0.105], ["O", "4a", 0.2362, 0.5411, 0.6743], ["O", "4a", 0.2449, 0.4447, 0.2411]], "relaxed_in": "r²SCAN", "starting_structure": "a calculated one from the Materials Project"}, "ground_state": {"method": "r²SCAN", "program": "dft", "energy_above_hull_meV_per_atom": 0, "magnetic_order": "none"}, "notes_on_the_results": {"notes": ["Without the coupling, neither edge is a threefold level that lies clear of the other bands, so no split-off energy is given.", "Spins at the valence edge: the band's two branches lie within 1 meV of each other. Near Γ they have no splitting that is linear in k, or one with a coefficient under 0.05 eV Å. The fit gives about 0.038, which is too small to be resolved here.", "Spins at the conduction edge: the band's two branches lie within 1 meV of each other. Near Γ they have no splitting that is linear in k, or one with a coefficient under 0.05 eV Å."]}, "run_times": {"this_property": ["r²SCAN+SOC single point with band energies (28 atoms, 24 k-points, with a search for the band edges over many further k-points): 3.8 min on 16 vCPUs (AMD EPYC)."]}}